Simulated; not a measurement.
{"formula": "NbON", "space_group": "C2/m", "property": "refractive index and optical absorption", "method": {"name": "r²SCAN by independent particles, moved to HSE06's gap, without excitons, local fields, phonons or spin–orbit coupling", "program": "dft", "known_error": "In our tests on 54 crystals with direct gaps over 1.2 eV, it missed the refractive index measured below the gap by 3% on average, while Abbe numbers were about a quarter too high, and absorption near the edge was often only half the measured."}, "notes": ["The onsets share the error of HSE06's gap. In our tests on 25 oxides of early transition metals to which it gave 2 to 4 eV, HSE06 missed the measured gap, mostly an edge of absorption, by 0.4 eV on average, and was usually too wide.", "Coordinates of k are in the reciprocal axes of the conventional cell.", "The remaining notes are on the crystal's structure and ground state.", "The gap in r²SCAN is typically 20 to 30% too narrow, by our tests."], "structure": {"cell": {"a": 12.651, "b": 3.953, "c": 6.713, "beta": 106.41}, "sites": [["Nb", "4i", 0.1014, 0, 0.2184], ["Nb", "4i", 0.2098, 0, 0.7966], ["O", "4i", 0.0572, 0, 0.8767], ["O", "4i", 0.1242, 0, 0.513], ["N", "4i", 0.2572, 0, 0.1426], ["N", "4i", 0.3604, 0, 0.7657]], "relaxed_in": "r²SCAN", "starting_structure": "a calculated one from the Materials Project"}, "values": {"refractive_index_at_long_wavelengths": 2.72, "electronic_permittivity": 7.39, "refractive_index_at_589_nm": 2.94, "refractive_index_at_589_nm_by_polarisation": {"at 32° from c": 2.66, "at 16° from a": 2.78, "along b": 3.35}, "birefringence_at_long_wavelengths": 0.508, "birefringence_at_589_nm": 0.69, "abbe_number": 8.9, "onset_of_direct_absorption_at_1_per_μm_eV": 2.97, "onset_above_band_gap_eV": 0.13, "onset_of_direct_absorption_at_10_per_μm_eV": 3.32, "direct_absorption_at_589_nm_per_μm": 0, "efficiency_of_an_ideal_solar_cell_0.5_μm_thick_by_direct_absorption_percent": 4.7}, "ground_state": {"method": "r²SCAN", "program": "dft", "energy_above_hull_meV_per_atom": 84, "magnetic_order": "none"}, "notes_on_the_results": {"notes": ["Every transition is moved up by 0.75 eV, which makes the least direct gap 2.94 eV, as in HSE06. The band gap in HSE06 is 2.84 eV, and without phonons nothing is absorbed between the two.", "The transition across r²SCAN's least direct gap, at a point near k = (0.93, 0, −0.38), is weak: its Kane energy 2|p|²/m is 0.30 eV, as a mean over polarisations. The first transition at that point whose mean Kane energy is 1 eV or more lies 1.90 eV higher.", "Some polarisation reaches 1 per μm at 2.94 eV, and at 3.15 eV all of them do, a spread of 0.21 eV. The first polarisation lies at 22° from c and the last at 42° from a, 87° apart.", "Up to 10 eV, the mean ε₂, smoothed by 0.1 eV, has peaks of 9.0 at 3.6 eV and 12 at 5.1 eV.", "Sunlight (AM1.5G) offers 2.8 mA/cm² above the band gap of 2.84 eV, of which a film 500 nm thick on a mirror, with no reflection at its front, absorbs 2.0 by direct transitions. With only the radiative loss of a perfect absorber with that gap, a film's efficiency would be 4.7%.", "The remaining notes are on the crystal's structure and ground state.", "The crystal lies 84 meV per atom above another structure of this formula, a measured one (COD 1525453) in space group P2_1/c."]}, "run_times": {"this_property": ["HSE06 single point with band energies (12 atoms, 72 k-points, bands at 10 k-points): 15 s on 16 vCPUs (AMD EPYC).", "r²SCAN single point with independent-particle optics (12 atoms, 120 k-points, 60-point k-mesh for the optics, 104 bands, k·p interpolation between the k-points): 50 s on 4 vCPUs (AMD EPYC).", "r²SCAN single point with independent-particle optics (12 atoms, 120 k-points, 1 k-point for the optics, 38 empty bands): 17 s on 4 vCPUs (AMD EPYC).", "Together these used 8.5 vCPU-minutes."]}}